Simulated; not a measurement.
{"formula": "CdO", "space_group": "I4/mcm", "property": "refractive index and optical absorption", "method": {"name": "r²SCAN by independent particles, moved to HSE06's gap, without excitons, local fields, phonons or spin–orbit coupling", "program": "dft", "known_error": "In our tests on 54 crystals with direct gaps over 1.2 eV, it missed the refractive index measured below the gap by 3% on average, while Abbe numbers were about a quarter too high, and absorption near the edge was often only half the measured."}, "notes": ["The onsets share the error of HSE06's gap. In our tests on 31 oxides and halides of Zn, Cd, Ga, In, Ge, Sn or Sb, HSE06's gap was nearly always narrower than the measured one, by 0.55 eV on average.", "The remaining notes are on the crystal's structure and ground state.", "The gap of an oxide of Zn, Cd, In or tetravalent Sn in r²SCAN is often half the real one."], "structure": {"cell": {"a": 7.647, "c": 4.698}, "sites": [["Cd", "8h", 0.1504, 0.6504, 0], ["O", "8h", 0.3531, 0.8531, 0]], "relaxed_in": "r²SCAN", "starting_structure": "a calculated one from the Alexandria database"}, "values": {"refractive_index_at_long_wavelengths": 2.06, "electronic_permittivity": 4.25, "refractive_index_at_589_nm": 2.31, "refractive_index_at_589_nm_by_polarisation": {"across c": 2.33, "along c": 2.28}, "birefringence_at_long_wavelengths": 0.04, "birefringence_at_589_nm": 0.048, "abbe_number": null, "onset_of_direct_absorption_at_1_per_μm_eV": 1.92, "onset_above_band_gap_eV": 0.92, "onset_of_direct_absorption_at_10_per_μm_eV": 2.77, "direct_absorption_at_589_nm_per_μm": 4.2, "efficiency_of_an_ideal_solar_cell_0.5_μm_thick_by_direct_absorption_percent": 10.2}, "measured": ["Measured on CdO (Fm-3m): electronic permittivity 5.4.", "Measured on CdO (cubic, Fm-3m): electronic permittivity 5.3.", "Measured on CdO (Fm-3m): refractive index 2.49 (at 671 nm, lithium light).", "Measured on CdO (rock salt): refractive index 2.49.", "Measured on CdO (NaCl type, Fm-3m): refractive index 2.49 (average over various wavelengths).", "Measured on CdO (phase not stated): refractive index 2.49 (lithium light).", "Measured on CdO (Fm-3m): refractive index 2.37 (at 589 nm).", "Measured on CdO (monteponite (halite type), Fm-3m): refractive index 2.49 (at 589 nm).", "Measured on CdO (Fm-3m): refractive index 2.49 (at 670.8 nm, 298 K)."], "ground_state": {"method": "r²SCAN", "program": "dft", "energy_above_hull_meV_per_atom": 110, "magnetic_order": "none"}, "notes_on_the_results": {"notes": ["Every transition is moved up by 0.92 eV, which makes the least direct gap 1.91 eV, as in HSE06. The band gap in HSE06 is 1.00 eV, and without phonons nothing is absorbed between the two.", "The transition across r²SCAN's least direct gap, at Γ, is allowed: its Kane energy 2|p|²/m is 3.42 eV, as a mean over polarisations (5.1 across c and 0.00 along c). That is summed over the 2 transitions within about 0.03 eV of the lowest.", "Some polarisation reaches 1 per μm at 1.91 eV, and at 2.36 eV all of them do, a spread of 0.45 eV. By axis, it is first reached at 1.91 eV across c and 2.36 eV along c.", "Up to 9 eV, the mean ε₂, smoothed by 0.1 eV, has peaks of 2.5 at 4.7 eV and 2.4 at 7.3 eV.", "Light of 589 nm lies above the direct gap, so the index there is the real part of a complex one, which we haven't tested and which can change fast with the wavelength. The mean index doesn't rise from 656 nm to 486, where it is 2.33 and 2.28, so it has no Abbe number.", "Sunlight (AM1.5G) offers 48.2 mA/cm² above the band gap of 1.00 eV, of which a film 500 nm thick on a mirror, with no reflection at its front, absorbs 16.3 by direct transitions. With only the radiative loss of a perfect absorber with that gap, a film's efficiency would be 10.2%. With so indirect a gap a real film also absorbs with a phonon's help, as silicon does, and could be far more efficient.", "The remaining notes are on the crystal's structure and ground state.", "The crystal lies 110 meV per atom above another structure of this formula, a measured one (COD 9006671) in space group Fm-3m."]}, "run_times": {"this_property": ["HSE06 single point with band energies (8 atoms, 6×6×6 k-mesh, bands at 2 k-points): 20 s on 16 vCPUs (AMD EPYC).", "r²SCAN single point with independent-particle optics (8 atoms, 256 k-points, 128-point k-mesh for the optics, 81 bands, k·p interpolation between the k-points): 42 s on 4 vCPUs (AMD EPYC).", "r²SCAN single point with independent-particle optics (8 atoms, 256 k-points, 1 k-point for the optics, 12 empty bands): 10 s on 4 vCPUs (AMD EPYC).", "Together these used 8.8 vCPU-minutes."]}}